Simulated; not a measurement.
{"formula": "KHF2", "space_group": "I4/mcm", "property": "relaxed structure and ground state", "method": {"name": "r²SCAN", "program": "ABINIT 10.8.3", "in_general": "The crystal is relaxed with density functional theory in ABINIT, a plane-wave PAW code, using r²SCAN, a meta-GGA functional, with spin. DFT starts from a learned potential's guess (PET-MAD or PET-OMat) where that lies near the starting structure, and from the starting structure too where the guess goes far. A few collinear magnetic orders are tried wherever a moment survives, and the relaxation keeps the starting symmetry unless such an order lowers it. All this is at 0 K, for perfectly ordered crystals, without zero-point energy, spin–orbit coupling, a Hubbard U or long-range dispersion forces. ABINIT's PAW files are the JTH set, which was made with PBE.", "caveats": ["With this program's PAW files, the formation energies of some oxides, nitrides and fluorides lay 0.04 to 0.07 eV per atom from another program's in tests."]}, "structure": {"cell": {"a": 5.623, "c": 6.746}, "sites": [["K", "4a", 0, 0, 0.25], ["H", "4d", 0, 0.5, 0], ["F", "8h", 0.1435, 0.6435, 0]], "relaxed_in": "r²SCAN", "starting_structure": "a measured one from the Crystallography Open Database", "before_relaxation": {"space_group": "I4/mcm", "cell": {"a": 5.67, "c": 6.81}, "sites": [["K", "4a", 0, 0, 0.25], ["H", "4d", 0, 0.5, 0], ["F", "8h", 0.1408, 0.6408, 0]]}}, "values": {"volume_Å3_per_atom": 13.33, "density_g_per_cm3": 2.43, "formation_energy_eV_per_atom": -2.421, "band_gap_eV": 7.96, "least_direct_gap_eV": 8.02, "magnetic_order": "none"}, "measured": ["Measured at an unlisted temperature: a = 5.670 Å and c = 6.810 Å (Peterson and Levy, The Journal of Chemical Physics, 1952; COD 1009029). The relaxed volume is 2.6% smaller. In the measured cell, the relaxed fractional coordinates put every atom within 0.03 Å of its measured place."], "notes_on_the_results": {"notes": ["Relaxed KHF₂: space group I4/mcm, 8 atoms in the primitive cell, 13.33 Å³ per atom, 2.43 g/cm³", "Neighbours: K has 8 F at 2.74 Å [KF₈ square antiprism]. H has 2 F at 1.14 Å (180° apart). F has 1 H at 1.14 Å and 4 K at 2.74 Å. The shortest K–K distance is 3.37 Å.", "Formation energy: −2.421 eV per atom, from bcc K (space group Im-3m), H₂ molecules and F₂ molecules.", "Magnetism: no moments survive from a start with parallel spins.", "Band gap (r²SCAN): 7.96 eV, indirect, from the zone-boundary point k = (0, 0, 1) to Γ. The least direct gap is 8.02 eV, at Γ. Here k is in the reciprocal axes of the conventional cell."]}, "run_times": {"this_calculation": ["ABINIT, r²SCAN single point, 2 runs (8 atoms): 55 s (75 k-points, spin-polarised, light settings) and 60 s (192 k-points) on 16 vCPUs (AMD EPYC).", "The learned potential PET-OMat, finite-difference Hessian to precondition DFT's relaxation (8 atoms): 13 s on 4 vCPUs (AMD EPYC).", "ABINIT, r²SCAN relaxation (8 atoms, 75 k-points, 3 steps): 2.4 min on 16 vCPUs (AMD EPYC).", "ABINIT, r²SCAN single point with band energies (8 atoms, 5×5×5 k-mesh, bands at 65 k-points): 78 s on 16 vCPUs (AMD EPYC).", "Together these used 90 vCPU-minutes."]}}